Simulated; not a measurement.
{"formula": "CdZnTeSe", "space_group": "Cc", "property": "Pockels effect", "method": {"name": "r²SCAN perturbation theory for χ⁽²⁾, the Raman tensors and the Born charges, and r²SCAN+rVV10 finite displacements for the vibrations at Γ, in a clamped cell at 0 K and at low optical frequency", "program": "The DFT code, with our own scripts for combining those by Veithen, Gonze and Ghosez's formula", "known_error": "In our tests on three crystals whose gaps in r²SCAN are under 1.5 eV, CdSe's r was 0.9 times the measured one, GaAs's 1.4 times, and CuCl's had the wrong sign."}, "notes": ["r is in Voigt's notation, with x along a, y along b and z normal to both. Symmetry gives the entries that aren't listed, and all change sign in the inverted crystal.", "Each largest value is over all polarisations of the light and directions of the field. The field's sense, which isn't given, is the one that makes r positive, and its parts' signs follow that.", "A field E changes the refractive index n by −n³rE/2.", "The electrons' and the ions' parts are given for the six largest entries only.", "The values leave out spin–orbit coupling.", "The remaining notes are on the crystal's structure and ground state.", "The gap in r²SCAN+rVV10 is typically 20 to 30% too narrow, by our tests.", "With spin–orbit coupling a gap in r²SCAN+rVV10 is usually too narrow, so it needn't be nearer the real one than the gap without."], "values": {"largest_r_pm_per_V": 4.67, "largest_n3r_pm_per_V": 91.1, "largest_n3r_over_the_permittivity_along_the_field_pm_per_V": 8.81, "of_the_largest_r": {"light_polarised": "at θ = 55° from z and φ = 0° from x", "field": "at θ = 54° from z and φ = 0° from x", "electrons_part_pm_per_V": 4.26, "ions_part_pm_per_V": 0.4, "clamped_permittivity_along_the_field": 10.3, "vibrations_that_give_most": [{"frequency_cm-1": 140, "part_pm_per_V": 0.38, "kinetic_energy": "50% on Cd and 39% on Te"}, {"frequency_cm-1": 185, "part_pm_per_V": -0.16, "kinetic_energy": "48% on Se and 43% on Zn"}]}, "r_pm_per_V": {"r23": -3.88, "r13": 3.88, "r42": -3.76, "r51": 3.74, "r11": 0.29, "r31": 0.25, "r21": 0.13, "r53": 0.12, "r33": 0.0, "r62": 0.0}, "electrons_parts_pm_per_V": {"r23": -3.32, "r13": 3.32, "r42": -3.35, "r51": 3.34, "r11": 0.39, "r31": 0.21}, "ions_parts_pm_per_V": {"r23": -0.56, "r13": 0.56, "r42": -0.41, "r51": 0.4, "r11": -0.11, "r31": 0.03}, "refractive_indices_for_light_polarised": {"at θ = 38° from z and φ = 180° from x": 2.658, "along b": 2.684, "at θ = 52° from z and φ = 0° from x": 2.693}}, "structure": {"cell": {"a": 8.637, "b": 8.634, "c": 7.363, "beta": 125.16}, "sites": [["Cd", "4a", 0, 0.1352, 0], ["Zn", "4a", 0.023, 0.3875, 0.4997], ["Te", "4a", 0.1517, 0.1377, 0.7501], ["Se", "4a", 0.1255, 0.3885, 0.2497]], "relaxed_in": "r²SCAN+rVV10", "starting_structure": "a calculated one from the Open Quantum Materials Database"}, "ground_state": {"method": "r²SCAN+rVV10", "program": "dft", "energy_above_hull_meV_per_atom": 35, "magnetic_order": "none"}, "notes_on_the_results": {"notes": ["The electrons' response keeps r²SCAN's own gap, which is about 1.3 eV on its k-mesh, though a mesh can miss the band edges. The cell is clamped, as above its acoustic resonances, so the part that a piezoelectric strain adds is left out.", "The product n³r is largest for about the same light and field as r.", "The ratio of n³r to the clamped permittivity along the field is largest for about the same light and field as r."]}, "run_times": {"this_property": ["r²SCAN DFPT Raman tensors and χ⁽²⁾ with their ground state (8 atoms, 48 k-points, 648-point k-mesh for the density and further k-points of its own for the field's response): 21 min on 16 vCPUs (Intel Xeon).", "r²SCAN+rVV10 finite-difference Γ-point phonons with their ground state (8 atoms, 5×5×5 k-mesh): 2.2 min on 16 vCPUs (AMD EPYC).", "r²SCAN DFPT permittivity and Born charges with their ground state (8 atoms, 5×5×5 k-mesh, 384-point k-mesh for the density and further k-points of its own for the field's response): 1.8 min on 16 vCPUs (AMD EPYC).", "Together these used 6.6 vCPU-hours."]}}